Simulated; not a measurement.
{"formula": "MnS2", "space_group": "Pa-3", "property": "relaxed structure and ground state", "method": {"name": "r²SCAN", "program": "dft", "in_general": "The crystal is relaxed with density functional theory in a plane-wave PAW code, using r²SCAN, a meta-GGA functional, with spin. DFT starts from a learned potential's guess (PET-MAD or PET-OMat) where that lies near the starting structure, and from the starting structure too where the guess goes far. A few collinear magnetic orders are tried wherever a moment survives, and the relaxation keeps the starting symmetry unless such an order lowers it. All this is at 0 K, for perfectly ordered crystals, without zero-point energy, spin–orbit coupling, a Hubbard U or long-range dispersion forces."}, "structure": {"cell": {"a": 6.057}, "sites": [["Mn", "4a", 0, 0, 0], ["S", "8c", 0.4004, 0.4004, 0.4004]], "relaxed_in": "r²SCAN", "starting_structure": "a measured one from the Crystallography Open Database", "before_relaxation": {"space_group": "Pa-3", "cell": {"a": 6.097}, "sites": [["Mn", "4a", 0, 0, 0], ["S", "8c", 0.4012, 0.4012, 0.4012]]}}, "values": {"volume_Å3_per_atom": 18.51, "density_g_per_cm3": 3.56, "formation_energy_eV_per_atom": -0.718, "cohesive_energy_eV_per_atom": 3.76, "band_gap_eV": 1.08, "least_direct_gap_eV": 1.29, "magnetic_order": "antiferromagnetic", "net_spin_moment_μB_per_formula_unit": 0.0, "largest_atomic_spin_moment_μB": 4.28}, "measured": ["The calculation began from the structure of COD 9008044 (Zeitschrift fur Kristallographie 89 182 1934)."], "notes_on_the_results": {"notes": ["Relaxed MnS₂: space group Pa-3, 12 atoms in the primitive cell, 18.51 Å³ per atom, 3.56 g/cm³", "Neighbours: Mn has 6 S at 2.57 Å [MnS₆ octahedron, angles 87 to 93°]. S has 1 S at 2.09 Å and 3 Mn at 2.57 Å.", "Formation energy: −0.718 eV per atom, from antiferromagnetic δ-Mn (space group Im-3m, lower in r²SCAN than its usual form) and orthorhombic S₈ (space group Fddd).", "Cohesive energy: 3.76 eV per atom, from free atoms. The elements' own are Mn 3.23, S 2.95. The calculated values leave out spin–orbit coupling, which lowers the cohesive energy of this crystal by 0.01 eV per atom, to 3.75. That estimate has only the changes in the elements' own cohesive energies.", "Magnetism: antiferromagnetic, with no net moment. Spins are opposed in 2/3 of the Mn–Mn pairs at 4.28 Å and in 1/3 at 6.06 Å. The moments within atomic spheres, whose radii are about 0.4 of each atom's shortest bond and so grow with it, are Mn ±4.28 μB.", "This is the lowest state found from seven collinear starts. On the structure relaxed from parallel spins, rougher runs with fewer k-points give the states these energies in meV per Mn, by the share of Mn–Mn pairs that are opposed: this order (2/3 at 4.32 Å and 1/3 at 6.11 Å), −106; 2/3 at 4.32 Å and none at 6.11 Å, −103; half at 4.32 Å and all at 6.11 Å, −90; half at 4.32 Å and 2/3 at 6.11 Å, −87; parallel, 0. With each relaxed and with the full k-points, this state lies 115 meV per Mn below parallel spins. The list leaves out further states, from −77 up.", "This order shifts atoms by up to 0.02 Å, which is averaged out in the structure above. Before that averaging, Mn has 6 S (2 at 2.55, 3 at 2.58 and 1 at 2.59 Å).", "Band gap (r²SCAN): 1.08 eV, indirect. The least direct gap is 1.29 eV. That is in the zone of the magnetic cell, which is twice as large as the crystal's primitive cell and folds its bands."]}, "run_times": {"this_calculation": ["The learned potential PET-OMat, first guess at the structure, which DFT may not use (12 atoms): 10 s on 4 vCPUs (Intel Xeon).", "r²SCAN single point, 12 runs (spin-polarised): from 8 s (12 atoms, 54 k-points, light settings) to 77 s (24 atoms, 32 k-points, light settings) on 4 vCPUs, summing to 6.6 min.", "r²SCAN single point, 3 runs (spin-polarised): from 14 s (24 atoms, 32 k-points, light settings) to 30 s (24 atoms, 128 k-points) on 16 vCPUs, summing to 70 s.", "r²SCAN relaxation, 3 runs (spin-polarised): from 10 s (12 atoms, 5×5×5 k-mesh, 4 steps) to 67 s (12 atoms, 5×5×5 k-mesh, 5 steps) on 16 vCPUs (AMD EPYC), summing to 2.0 min.", "r²SCAN single point with band energies, 4 runs (24 atoms, 128 k-points, spin-polarised): from 34 s (bands at 5 k-points) to 1.8 min (bands at 51 k-points) on 16 vCPUs (AMD EPYC), summing to 4.8 min.", "Together these used 2.6 vCPU-hours."]}}